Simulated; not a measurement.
{"formula": "Cs3Rb3AlF8", "space_group": "R-3m", "property": "band gap", "method": {"name": "HSE06, without phonons or spin–orbit coupling", "program": "dft", "known_error": "In our tests HSE06 left no gap in two magnets that are measured to have one of about 1 eV or more."}, "notes": ["The calculation keeps the crystal's symmetry, so it could miss a gap that needs orbitals or charges to order, or atoms to pair.", "The remaining notes are on the crystal's structure and ground state.", "Without a U, r²SCAN can turn an insulating oxide or halide with moments into a metal.", "r²SCAN can give a metal moments that are too large, or that the real one lacks, and can choose the wrong order."], "caution": "The crystal's structure or ground state is in some doubt; see the notes after the results.", "structure": {"cell": {"a": 7.927, "c": 20.193}, "sites": [["Cs", "9d", 0.5, 0, 0.5], ["Rb", "9e", 0.5, 0, 0], ["Al", "3a", 0, 0, 0], ["F", "6c", 0, 0, 0.2572], ["F", "18h", 0.1093, 0.8907, 0.052]], "relaxed_in": "r²SCAN", "starting_structure": "a calculated one from the Alexandria database"}, "values": {"band_gap_eV": 0.0}, "ground_state": {"method": "r²SCAN", "program": "dft", "energy_above_hull_meV_per_atom": 49, "band_gap_eV": 0.0, "magnetic_order": "ferromagnetic", "kind_of_order_is_decided_in_this_method": false}, "notes_on_the_results": {"notes": ["It isn't counted as a half-metal in HSE06: the majority spin has a gap of 1.08 eV, but the Fermi level lies at or beyond its lower edge.", "The remaining notes are on the crystal's structure and ground state.", "The magnetic order is undecided, since no order with opposed spins was tried.", "The ground state's Fermi level lies about 1.1 eV above a gap of about 4.7 eV, with 1 electron between them for every 15 atoms."]}, "run_times": {"this_property": ["HSE06 single point with band energies (15 atoms, 50 k-points, bands at 4 k-points, spin-polarised): 72 s on 16 vCPUs (Intel Xeon)."]}}